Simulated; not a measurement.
{"formula": "Y3PdTe2", "space_group": "C2/m", "property": "orbital make-up of the electronic states", "method": {"name": "r²SCAN+rVV10, with Löwdin's projections of the states", "program": "our DFT code", "known_error": "In our tests on 61 crystals, our DFT code and VASP agreed within 0.05 eV on a centre and 1 point on a share nine times in ten, but another choice of orbitals often changes a share by 10 to 60% of itself, and typically moves a centre by 0.1 eV, or by 0.3 for an early metal's d and 0.7 for a metal's p."}, "notes": ["Our DFT code projects the states on free atoms' orbitals, made orthogonal by Löwdin's method, and our own script averages over energy, so counts and shares are approximate.", "A shell's centre is the mean energy of the middle 80% of its filled states, over all its element's atoms, and its marks are the means around their 10% and 90% points. Its count includes its share of the bonds, so a formally empty shell has one too.", "Energies are from the Fermi level, and states are counted down to −12 eV, or −17 for Y 4d, Te 5s and Te 5p. A shell may have gaps between its marks, so its centre is a mean and needn't be a level. Weight in a distant band can pull a mark far out, and the centre too.", "Densities of states are of both spins, and are converged to about 5%, except beside narrow peaks and in dips. Those at the Fermi level are averaged over about 0.1 eV, so beside a steep edge they take in its tail.", "The rest of the states lies in shells that aren't named, such as most elements' outer s, or in no orbital, as between the atoms. Most metals' empty p shells aren't projected on, so their neighbours' counts and shares take in part of that weight.", "The d shell of Y is wide enough to take in part of the neighbours' states, so its weight in the filled states and at the Fermi level can be too high.", "These states are calculated without spin–orbit coupling, which would split Te 5p."], "structure": {"cell": {"a": 7.264, "b": 12.643, "c": 7.643, "beta": 108.78}, "sites": [["Y", "4i", 0.2852, 0, 0.7799], ["Y", "8j", 0.2448, 0.3217, 0.7732], ["Pd", "4g", 0, 0.3302, 0], ["Te", "2a", 0, 0, 0], ["Te", "2d", 0, 0.5, 0.5], ["Te", "4h", 0, 0.1569, 0.5]], "relaxed_in": "r²SCAN+rVV10", "starting_structure": "a calculated one from the Alexandria database"}, "values": {"filled_shells": {"Y 4d": {"electrons_per_atom": 2.0, "centre_eV": -2.67, "lower_mark_eV": null, "upper_mark_eV": -0.3}, "Pd 4d": {"electrons_per_atom": 9.2, "centre_eV": -3.65, "lower_mark_eV": -4.1, "upper_mark_eV": -3.2}, "Te 5s": {"electrons_per_atom": 1.6, "centre_eV": -12.3, "lower_mark_eV": -12.7, "upper_mark_eV": -11.5}, "Te 5p": {"electrons_per_atom": 4.6, "centre_eV": -3.94, "lower_mark_eV": -5.3, "upper_mark_eV": -2.6}}, "states_at_the_fermi_level_per_eV_per_atom": 0.56, "mean_states_per_eV_per_atom_in_ranges_from_the_fermi_level": {"−1.5 to 0 eV": 0.33, "−0.3 to 0 eV": 0.53, "0 to 0.3 eV": 0.69, "0 to 1.5 eV": 0.56}, "shares_at_the_fermi_level_percent": {"Y 4d": 75, "Te 5p": 5, "Pd 4d": 4, "the rest": 16}, "states_at_the_fermi_level_per_eV_per_atom_of_its_element": {"Y 4d": 0.84, "Pd 4d": 0.12, "Te 5s": 0.006, "Te 5p": 0.091}}, "ground_state": {"method": "r²SCAN+rVV10", "program": "our DFT code", "energy_above_hull_meV_per_atom": 44, "magnetic_order": "none"}, "notes_on_the_results": {"notes": ["Part of Y 4d lies far down, among the s bands, which pull its lower mark down to −7.0 eV, so that isn't given as a value.", "Within 1.5 eV of the Fermi level the density of states, per eV and atom and averaged over about 0.1 eV, is highest (0.83) at +0.30 eV. It stays above half of that from −0.83 to +0.72 eV. Unaveraged, it is under 0.002, as in a gap or a very light band, from about −2.23 to −0.98 eV."]}, "run_times": {"this_property": ["Our DFT code, r²SCAN+rVV10 single point with density of states (12 atoms, 180 k-points, 1,089-point k-mesh for the density of states): 68 s on 16 vCPUs (AMD EPYC)."]}}